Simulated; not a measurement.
{"formula": "C24H26Cd2N4O10", "space_group": "P-1", "property": "Bader charges", "method": {"name": "r²SCAN+rVV10, with Bader's analysis of the density", "program": "our DFT code", "known_error": "In our tests on over 100 crystals, our DFT code's and VASP's mean charges of an element differed by 0.01 e in the median, and by about 0.3 e at most, in perchlorates, where our DFT code's match a calculation with all the electrons."}, "notes": ["Sites are numbered by element in the order of the structure's list, and are given only where an element's atoms differ by 0.05 e or more.", "A Bader charge is not an oxidation state: in a salt it's usually smaller, and in an alloy it also counts how the atoms share the space.", "Our own script averages the atoms' charges, and gives any maximum of the density on a bond between two like atoms of a non-metal or metalloid to those atoms.", "The remaining notes are on the crystal's structure and ground state.", "The gap in r²SCAN+rVV10 is typically 20 to 30% too narrow, by our tests."], "values": {"mean_charges_e": {"N": -1.35, "H": 0.18, "Cd": 1.36, "C": 0.44, "O": -1.26}, "charges_of_unlike_sites_e": {"N1": -1.38, "N2": -1.31, "H1": 0.05, "H2": 0.08, "H3": 0.08, "H4": 0.07, "H5": 0.09, "H6": 0.55, "H7": 0.03, "H8": 0.12, "H9": 0.02, "H10": 0.01, "H11": 0.63, "H12": 0.61, "H13": 0.04, "C1": -0.01, "C2": 0.4, "C3": 0.0, "C4": 1.12, "C5": -0.03, "C6": 0.41, "C7": -0.02, "C8": -0.01, "C9": 1.7, "C10": 0.0, "C11": 1.68, "C12": 0.03}, "mean_basin_volumes_Å3": {"N": 14.2, "H": 5.4, "Cd": 15.7, "C": 8.6, "O": 16.8}}, "structure": {"cell": {"a": 7.979, "b": 9.262, "c": 9.479, "alpha": 62.88, "beta": 92.73, "gamma": 85.02}, "sites": [["N", "2i", 0.0522, 0.285, 0.2156], ["N", "2i", 0.1795, 0.6862, 0.6749], ["H", "2i", 0.0466, 0.6043, 0.1006], ["H", "2i", 0.0161, 0.2471, 0.6651], ["H", "2i", 0.0755, 0.5474, 0.3061], ["H", "2i", 0.1276, 0.3699, 0.7981], ["H", "2i", 0.1611, 0.9771, 0.221], ["H", "2i", 0.1612, 0.3162, 0.1595], ["H", "2i", 0.1883, 0.881, 0.0152], ["H", "2i", 0.3734, 0.9571, 0.5438], ["H", "2i", 0.3451, 0.1137, 0.8924], ["H", "2i", 0.3761, 0.0361, 0.1007], ["H", "2i", 0.3944, 0.3936, 0.9809], ["H", "2i", 0.3923, 0.4544, 0.1104], ["H", "2i", 0.3563, 0.8291, 0.9248], ["Cd", "2i", 0.3761, 0.5852, 0.5731], ["C", "2i", 0.0128, 0.4478, 0.7883], ["C", "2i", 0.0126, 0.8612, 0.7303], ["C", "2i", 0.0437, 0.9943, 0.2669], ["C", "2i", 0.0503, 0.6144, 0.7492], ["C", "2i", 0.0552, 0.1312, 0.6681], ["C", "2i", 0.1603, 0.8426, 0.6617], ["C", "2i", 0.2051, 0.1144, 0.6016], ["C", "2i", 0.2587, 0.9698, 0.596], ["C", "2i", 0.3085, 0.2538, 0.5394], ["C", "2i", 0.3257, 0.8572, 0.0213], ["C", "2i", 0.387, 0.7126, 0.1804], ["C", "2i", 0.4046, 0.0095, 1.0024], ["O", "2i", 0.2667, 0.3716, 0.5691], ["O", "2i", 0.327, 0.404, 0.0599], ["O", "2i", 0.3368, 0.716, 0.302], ["O", "2i", 0.4309, 0.2451, 0.4628], ["O", "2i", 0.4888, 0.5967, 0.1829]], "relaxed_in": "r²SCAN+rVV10", "starting_structure": "a measured one from the Crystallography Open Database"}, "ground_state": {"method": "r²SCAN+rVV10", "program": "our DFT code", "energy_above_hull_meV_per_atom": 116, "magnetic_order": "none"}, "notes_on_the_results": {"notes": ["The basins leave out 3% of the cell, where the density is under 0.001 electrons per bohr³."]}, "run_times": {"this_property": ["Our DFT code, r²SCAN+rVV10 single point with Bader charges (66 atoms, 64 k-points): 42 s on 16 vCPUs (AMD EPYC)."]}}